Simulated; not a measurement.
{"formula": "Al2O3", "space_group": "R-3c", "property": "phonon-limited carrier mobility", "of": {"carriers": "electrons"}, "method": {"name": "Iterated Boltzmann equation with all phonons and electron–phonon matrix elements in PBEsol at the structure given, dipoles and quadrupoles included, on bands that our own script fitted to HSE06's, without spin–orbit coupling", "program": "ABINIT 10.8.3, and our DFT code for HSE06's bands", "known_error": "It leaves out defects, dopants, polarons and two-phonon scattering, and in our tests ten mobilities of crystals without oxygen came out 0.7 to 3.2 times those measured, and those of KTaO₃'s and anatase's electrons, which lie in bands of d states, five and eight times."}, "notes": ["The conductivity mass is the harmonic mean over three axes.", "Values without an axis are means over directions.", "The acoustic phonons' share is that of the resistivity's mean over directions, on the coarser mesh of wavevectors.", "The remaining notes are on the crystal's structure and ground state.", "The gap in r²SCAN is typically 20 to 30% too narrow, by our tests."], "caution": "Some of these results are doubtful; see the notes after them.", "values": {"drift_mobility_300K_cm2_per_V_s": 370, "drift_mobility_by_axis_300K_cm2_per_V_s": {"a": 390, "c": 340}, "weighted_mobility_300K_cm2_per_V_s": 90, "diffusion_coefficient_300K_cm2_per_s": 9.6, "momentum_relaxation_time_300K_fs": 83, "acoustic_branches_share_of_resistance_to_nearest_5_percent": 10, "conductivity_mass_300K_in_electron_masses": 0.39, "conductivity_mass_by_axis_300K_in_electron_masses": {"a": 0.38, "c": 0.41}, "density_of_states_mass_of_all_valleys_300K_in_electron_masses": 0.39, "effective_density_of_states_300K_1e19_per_cm3": 0.6, "modelled_seebeck_coefficient_at_1e18_per_cm3_300K_microvolt_per_K": -320, "modelled_highest_power_factor_300K_microwatt_per_cm_K2": 9.9, "electronic_permittivity": 3.0, "static_permittivity": 9.5, "highest_phonon_energy_meV": 113}, "structure": {"cell": {"a": 4.759, "c": 12.995}, "sites": [["Al", "12c", 0, 0, 0.1481], ["O", "18e", 0.3064, 0, 0.25]], "relaxed_in": "r²SCAN", "starting_structure": "a measured one from the Crystallography Open Database"}, "measured": ["The measured static permittivity is 11.59, along c, at 300 K, by the method of substitution, on a single crystal (Fontanella et al., Journal of Applied Physics, 1974).", "The measured static permittivity is 9.39, in the basal plane, at 300 K, by the method of substitution, on a single crystal (Fontanella et al., Journal of Applied Physics, 1974).", "The measured electronic permittivity is 3.04, along c, at room temperature, by spectroscopic ellipsometry, on a single crystal (Hilfiker et al., arXiv:2101.06595, 2021).", "The measured electronic permittivity is 3.07, in the basal plane, at room temperature, by spectroscopic ellipsometry, on a single crystal (Hilfiker et al., arXiv:2101.06595, 2021).", "A static permittivity can change greatly with temperature where a phonon is soft."], "ground_state": {"method": "r²SCAN", "program": "our DFT code", "energy_above_hull_meV_per_atom": 0, "magnetic_order": "none"}, "notes_on_the_results": {"notes": ["The electrons lie in one valley at Γ.", "The permittivities are PBEsol's, with its gap widened by 1.93 eV, as much as HSE06 widens it between PBEsol's edges. 1/ε∞ − 1/ε₀, together with the polar phonons' energy, sets how strongly those of long wavelength scatter. At shorter wavelengths the scattering keeps more of PBEsol's own screening.", "The Seebeck coefficient and the power factor are from a model with these carriers alone, in which the conductivity is a power of the energy, fitted to the Boltzmann equation's solution. The power factor is the highest within the doping that the model covers, at about 7 × 10¹⁸ per cm³. The model leaves out scattering by dopants, screening by their carriers, and phonon drag. In our tests on 19 samples of seven crystals, within the doping that it covers, it gave 0.3 to 1.4 times the measured Seebeck coefficients, and typically 0.8 times. It gave 1.2 to 6 times four measured power factors. Whether a crystal with so wide a gap can be doped that far isn't calculated. With a third as many wavevectors the power factor is 14% higher.", "With PBEsol's own bands (conductivity mass 0.4 mₑ) and electronic permittivity (3.2), the mobility would be about the same. With a third as many wavevectors for the carriers, the mobility is 9% higher, so a finer mesh would probably lower it further. That is for the mean. The coarser mesh gives 420 in the basal plane and 390 along c."]}, "run_times": {"this_property": ["ABINIT, PBEsol search for band valleys with its ground state (10 atoms): 4.0 min on 32 vCPUs (AMD EPYC).", "ABINIT, PBEsol DFPT electron–phonon coupling with its ground state and iterative Boltzmann mobilities (10 atoms, 4×4×4 q-mesh, k-meshes up to 54×54×54 near the band edge): 75 min on 60 vCPUs (Intel Xeon)."]}}